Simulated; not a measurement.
{"material": "amorphous SiO₂/largely crystalline HfO₂ with an oxide layer of 75% Ta and 25% P", "family": "dipole layers between amorphous silica and largely crystalline hafnia", "design": {"dopant": "Ta", "codopant": "P", "share": 25}, "added_cations_1e14_per_cm2": {"P": 1.81, "Ta": 5.44}, "method": "Learned potentials made this structure. NEP89 quenched the two films, and PET-MAD relaxed them, and then, with every mass set to 25 u, melted the middle of the stack at 5000 K, held it at 3200 K for 4.5 ps, cooled it to 1400 K in 9 ps and then to 100 K, and relaxed it. r²SCAN at 500 eV (PAW, Γ point, dipole correction) then relaxed it for up to 12 steps, towards 0.12 eV/Å. Atoms tagged 0 stayed where the potentials put them, and those tagged 2 moved as one body. The undoped stacks' and crystalline oxides' values were calculated beforehand in the DFT code, with the same PAW files. A threshold shift is the vacuum step of a blank, which is the same stack with a layer of HfO₂, less this stack's. In trials with P alone, no chain of bonds joined the silica to the hafnia in 3 of 16 cells. The shift of such a cell is that of two separate faces with the oxide between them, and not of a bonded gate stack.", "check_against_measurements": "This method missed its check: for six elements, differences between mean shifts were 0.32 V off, where 0.25 was allowed and predicting no change gives 0.44. That supports a large change's direction, and not its size. The other quantities are unchecked.", "limits": "There is no silicon channel, gate metal or fixed charge, and the layer was put at the interface by hand. The potentials have no explicit long-range electrostatics. PET-MAD's energies favour large dipoles more than r²SCAN's do, so it probably exaggerates differences between layers. The slab's free faces can set its gap. The melt's height is fixed by an assumed volume for each oxide, which the added thickness mostly repeats.", "note": "This is one small glass. Its step scatters from glass to glass by 0.6 to 1.2 V, depending on the layer, so only the mean of many is a prediction. A state's shares are as the DFT code divides it among the atoms, and another division would give other shares.", "zero_of_the_shifts": "The blank only adds HfO₂ to HfO₂, which should shift nothing, yet its vacuum step lies 0.26 ± 0.05 V from that of the stack with no layer, for an unknown cause. So the zero of these shifts is unsure by about that much, and those from the blank were mostly more negative than the measured ones. This layer's mean shift is negative from the blank and positive from the stack with no layer, so the calculation doesn't show which way it moves a threshold.", "threshold_shift_of_all_cells_V": {"mean": -0.209, "standard_error": 0.077, "cells": 125, "mean_from_the_stack_with_no_layer": 0.042}, "r2SCAN": {"vacuum_step_hafnia_less_silica_eV": -2.435, "slab_gap_eV": 4.145, "highest_filled_state_shares": {"O": 0.96, "Si": 0.01, "Hf": 0.01, "Ta": 0.02, "P": 0.01}, "lowest_empty_state_shares": {"O": 0.37, "Si": 0.0, "Hf": 0.31, "Ta": 0.3, "P": 0.01}, "threshold_shift_V": 1.333, "largest_force_left_eV_per_angstrom": 0.099, "dopants": {"P": {"effective_coordination_number": 3.95, "oxygen_bond_angstrom": 1.54, "share_of_its_oxygens_on_Si": 0.0, "share_of_its_oxygens_on_Hf": 0.5}, "Ta": {"effective_coordination_number": 5.05, "oxygen_bond_angstrom": 1.941, "share_of_its_oxygens_on_Si": 0.28, "share_of_its_oxygens_on_Hf": 0.4}}, "Si_O_Si_bridges": 44, "oxygens_on_one_Si": 8, "O_O_bonds": 0}, "structure_from_the_learned_potentials": {"cell_angstrom": [10.5, 10.5, 30.0], "elements": "O Si O Si O O Si Si O Si O Si O O O O Si O O O O Si Si O O O Si O O O O O Si O O O O Si O O O O Si O O Si Si Si O O O Si O O Si O O O O O O Si Si O O O O O Si Si Si Si O O O O O Hf O Hf O Hf O O O O Hf O O O Hf O O O Hf Hf O O O O O Hf O O O Hf O O O O O Hf Hf Hf Hf Hf Hf O O Hf O O O O Hf Hf O Hf O O Hf O Hf O O O O Hf Hf Hf O O O O Ta O O O O O P O Ta O O Ta Ta O O O O O O O P O O Ta O O Ta O", "tags": "1100011110000011101010000110011010101000100101000000110010011111111111001212111211112212122112111112212212221221121221222122121222221111221212111111111111111111111111111111", "positions_angstrom": [[0.406, 6.486, 14.672], [5.444, 2.236, 12.68], [5.775, 4.204, 5.631], [0.482, 7.724, 6.275], [7.397, 4.171, 7.641], [2.959, 3.714, 10.083], [5.515, 10.444, 10.855], [4.043, 7.367, 12.001], [0.204, 10.379, 19.03], [7.151, 4.893, 6.195], [1.87, 5.605, 8.51], [2.647, 4.184, 8.52], [4.549, 8.046, 6.533], [10.038, 4.964, 7.506], [6.806, 2.657, 9.689], [6.328, 5.169, 10.565], [6.235, 6.656, 9.958], [0.224, 9.252, 5.73], [7.552, 7.64, 9.804], [6.677, 8.81, 7.646], [5.068, 1.436, 11.316], [1.114, 0.074, 6.183], [10.056, 5.0, 5.875], [2.691, 8.866, 8.436], [0.391, 0.531, 7.551], [0.536, 3.875, 10.574], [1.87, 3.292, 11.232], [0.072, 7.45, 7.85], [1.223, 1.496, 5.402], [10.134, 6.142, 9.994], [10.212, 0.347, 12.398], [8.544, 4.627, 5.371], [2.726, 9.07, 10.048], [0.797, 4.043, 5.395], [1.709, 1.696, 11.323], [3.434, 2.932, 5.686], [6.721, 10.243, 9.786], [5.918, 7.465, 7.164], [4.088, 4.281, 7.785], [10.306, 6.548, 5.393], [6.044, 4.934, 14.338], [8.363, 1.619, 7.736], [0.286, 5.98, 8.531], [8.607, 4.113, 10.684], [2.669, 10.062, 6.236], [4.495, 4.832, 13.712], [9.507, 0.617, 8.359], [7.537, 9.067, 8.991], [5.611, 6.534, 8.456], [2.092, 7.518, 6.223], [8.942, 9.605, 8.463], [4.738, 3.371, 6.589], [6.761, 3.101, 12.266], [9.964, 1.071, 9.867], [7.131, 2.637, 8.126], [1.788, 3.089, 7.648], [9.952, 5.291, 12.595], [5.706, 2.26, 7.359], [6.842, 6.506, 6.227], [6.071, 1.24, 16.79], [4.113, 9.86, 10.311], [7.082, 3.761, 10.83], [5.437, 5.199, 15.861], [5.32, 7.441, 11.018], [4.328, 3.342, 13.093], [2.792, 7.749, 11.027], [6.12, 9.754, 12.203], [1.36, 9.815, 10.475], [0.536, 0.607, 11.007], [9.913, 4.925, 11.04], [1.808, 2.898, 6.011], [3.081, 8.616, 6.87], [6.713, 8.838, 15.037], [2.077, 8.998, 24.625], [9.086, 0.124, 20.995], [5.577, 8.996, 24.621], [5.559, 5.672, 20.817], [0.237, 6.769, 20.411], [4.387, 0.028, 18.827], [3.828, 2.598, 24.188], [2.016, 2.703, 20.868], [3.844, 1.362, 20.5], [5.545, 1.144, 13.865], [5.55, 4.142, 17.06], [3.83, 4.068, 22.797], [7.329, 4.067, 22.806], [5.393, 4.247, 19.011], [2.086, 6.555, 24.57], [2.186, 0.217, 20.887], [0.327, 4.071, 22.809], [7.326, 2.594, 24.192], [8.975, 7.91, 20.822], [5.59, 0.329, 21.043], [9.076, 6.554, 24.577], [3.635, 6.785, 20.501], [0.423, 1.347, 20.428], [4.153, 10.104, 15.402], [7.398, 4.956, 19.042], [2.038, 5.457, 20.993], [2.081, 3.747, 24.617], [7.331, 1.342, 22.606], [1.295, 1.987, 16.53], [3.835, 6.596, 22.611], [0.32, 1.345, 22.611], [0.363, 5.195, 19.026], [5.58, 5.185, 23.094], [0.325, 9.316, 22.812], [7.33, 6.594, 22.615], [3.893, 5.214, 15.215], [3.826, 9.316, 22.805], [9.075, 3.745, 24.625], [9.202, 3.969, 18.977], [2.082, 4.021, 19.424], [3.828, 7.847, 24.198], [1.502, 8.995, 18.183], [0.327, 7.85, 24.205], [9.077, 5.186, 23.101], [10.358, 7.9, 18.749], [5.578, 1.302, 24.557], [7.327, 7.846, 24.202], [3.826, 1.341, 22.606], [10.021, 1.051, 16.437], [7.329, 9.314, 22.807], [5.579, 6.552, 24.571], [8.939, 9.311, 19.291], [0.326, 2.598, 24.195], [3.668, 5.406, 19.027], [5.578, 10.43, 23.088], [0.329, 6.597, 22.62], [9.075, 8.997, 24.629], [2.076, 10.433, 23.094], [5.575, 3.744, 24.618], [7.472, 6.52, 20.414], [8.422, 9.599, 17.126], [7.599, 7.668, 18.682], [9.092, 5.365, 20.894], [2.075, 1.306, 24.562], [9.076, 10.434, 23.095], [7.313, 1.437, 20.558], [2.08, 5.187, 23.095], [0.71, 2.649, 18.603], [9.073, 1.303, 24.568], [2.297, 0.307, 17.414], [3.352, 2.305, 16.177], [0.426, 4.303, 13.994], [3.742, 2.789, 18.971], [0.941, 8.208, 16.428], [3.958, 5.871, 12.602], [4.224, 8.385, 13.269], [9.033, 7.292, 16.032], [4.715, 8.998, 18.614], [5.896, 2.791, 20.277], [10.031, 0.631, 14.287], [0.953, 3.858, 15.775], [5.062, 8.26, 19.918], [4.187, 0.829, 16.778], [8.02, 1.072, 16.834], [6.156, 6.54, 16.446], [5.773, 9.033, 17.546], [1.281, 1.024, 14.722], [7.692, 0.498, 18.869], [10.104, 9.046, 14.555], [8.162, 0.849, 14.919], [9.127, 2.609, 20.387], [10.414, 7.744, 15.363], [9.967, 2.746, 13.862], [1.836, 3.914, 12.781], [7.36, 7.998, 16.712], [3.463, 8.325, 18.052], [1.99, 7.894, 20.112], [5.443, 9.695, 13.98], [8.416, 2.803, 17.55]]}, "structure_after_r2SCAN": {"cell_angstrom": [10.5, 10.5, 30.0], "elements": "O Si O Si O O Si Si O Si O Si O O O O Si O O O O Si Si O O O Si O O O O O Si O O O O Si O O O O Si O O Si Si Si O O O Si O O Si O O O O O O Si Si O O O O O Si Si Si Si O O O O O Hf O Hf O Hf O O O O Hf O O O Hf O O O Hf Hf O O O O O Hf O O O Hf O O O O O Hf Hf Hf Hf Hf Hf O O Hf O O O O Hf Hf O Hf O O Hf O Hf O O O O Hf Hf Hf O O O O Ta O O O O O P O Ta O O Ta Ta O O O O O O O P O O Ta O O Ta O", "tags": "1100011110000011101010000110011010101000100101000000110010011111111111001212111211112212122112111112212212221221121221222122121222221111221212111111111111111111111111111111", "positions_angstrom": [[0.663, 6.519, 14.48], [5.501, 2.24, 12.656], [5.775, 4.204, 5.631], [0.482, 7.724, 6.275], [7.397, 4.171, 7.641], [2.997, 3.71, 10.065], [5.524, 10.473, 10.812], [4.057, 7.391, 11.99], [0.5, 10.363, 18.82], [7.151, 4.893, 6.195], [1.87, 5.605, 8.51], [2.647, 4.184, 8.52], [4.549, 8.046, 6.533], [10.038, 4.964, 7.506], [6.794, 2.659, 9.685], [6.369, 5.181, 10.583], [6.246, 6.657, 9.951], [0.224, 9.252, 5.73], [7.556, 7.649, 9.81], [6.677, 8.81, 7.646], [5.068, 1.45, 11.305], [1.114, 0.074, 6.183], [10.056, 5.0, 5.875], [2.691, 8.866, 8.436], [0.391, 0.531, 7.551], [0.567, 3.879, 10.547], [1.902, 3.285, 11.186], [0.072, 7.45, 7.85], [1.223, 1.496, 5.402], [10.138, 6.147, 9.996], [10.221, 0.332, 12.293], [8.544, 4.627, 5.371], [2.738, 9.075, 10.034], [0.797, 4.043, 5.395], [1.73, 1.695, 11.279], [3.434, 2.932, 5.686], [6.718, 10.272, 9.738], [5.918, 7.465, 7.164], [4.088, 4.281, 7.785], [10.306, 6.548, 5.393], [6.175, 5.035, 14.143], [8.363, 1.619, 7.736], [0.286, 5.98, 8.531], [8.641, 4.08, 10.63], [2.669, 10.062, 6.236], [4.584, 4.87, 13.649], [9.507, 0.617, 8.359], [7.537, 9.067, 8.991], [5.611, 6.534, 8.456], [2.092, 7.518, 6.223], [8.942, 9.605, 8.463], [4.738, 3.371, 6.589], [6.826, 3.081, 12.243], [9.97, 1.113, 9.842], [7.131, 2.637, 8.126], [1.788, 3.089, 7.648], [9.948, 5.258, 12.573], [5.706, 2.26, 7.359], [6.842, 6.506, 6.227], [6.292, 1.293, 16.702], [4.12, 9.87, 10.308], [7.113, 3.762, 10.81], [5.673, 5.223, 15.709], [5.323, 7.445, 11.002], [4.407, 3.366, 13.078], [2.794, 7.777, 11.042], [6.178, 9.777, 12.136], [1.368, 9.821, 10.428], [0.562, 0.618, 10.931], [9.924, 4.91, 11.008], [1.808, 2.898, 6.011], [3.081, 8.616, 6.87], [6.917, 8.788, 14.87], [2.42, 9.003, 24.382], [9.403, 0.121, 20.764], [5.92, 9.001, 24.378], [5.887, 5.659, 20.586], [0.577, 6.759, 20.166], [4.649, 0.018, 18.626], [4.171, 2.604, 23.944], [2.369, 2.705, 20.599], [4.188, 1.358, 20.252], [5.632, 1.144, 13.833], [5.886, 4.085, 16.822], [4.173, 4.073, 22.553], [7.672, 4.072, 22.562], [5.735, 4.219, 18.764], [2.429, 6.56, 24.326], [2.513, 0.217, 20.656], [0.67, 4.076, 22.565], [7.67, 2.599, 23.948], [9.314, 7.89, 20.61], [5.933, 0.313, 20.808], [9.42, 6.559, 24.333], [3.974, 6.75, 20.259], [0.747, 1.343, 20.181], [4.363, 10.109, 15.403], [7.721, 4.922, 18.841], [2.384, 5.437, 20.744], [2.424, 3.752, 24.374], [7.674, 1.347, 22.362], [1.49, 1.989, 16.288], [4.178, 6.602, 22.368], [0.663, 1.35, 22.367], [0.71, 5.194, 18.786], [5.923, 5.191, 22.85], [0.668, 9.322, 22.568], [7.673, 6.6, 22.371], [4.086, 5.232, 15.195], [4.169, 9.322, 22.561], [9.418, 3.751, 24.382], [9.547, 3.953, 18.753], [2.413, 4.008, 19.149], [4.172, 7.853, 23.954], [1.811, 9.007, 17.959], [0.67, 7.855, 23.961], [9.42, 5.192, 22.858], [10.682, 7.894, 18.528], [5.922, 1.308, 24.314], [7.67, 7.852, 23.958], [4.169, 1.347, 22.362], [10.215, 1.046, 16.27], [7.672, 9.319, 22.563], [5.922, 6.558, 24.327], [9.247, 9.285, 19.079], [0.669, 2.604, 23.952], [4.018, 5.372, 18.779], [5.921, 10.435, 22.845], [0.672, 6.602, 22.376], [9.418, 9.003, 24.386], [2.419, 10.439, 22.85], [5.918, 3.75, 24.374], [7.805, 6.497, 20.183], [8.695, 9.577, 16.927], [7.908, 7.644, 18.493], [9.444, 5.35, 20.654], [2.418, 1.312, 24.318], [9.419, 10.439, 22.851], [7.634, 1.452, 20.333], [2.423, 5.192, 22.852], [0.972, 2.644, 18.402], [9.416, 1.309, 24.325], [2.534, 0.392, 17.274], [3.515, 2.376, 15.92], [0.507, 4.311, 13.909], [4.064, 2.724, 18.652], [1.208, 8.258, 16.205], [3.947, 5.896, 12.59], [4.29, 8.412, 13.252], [9.305, 7.267, 15.869], [5.0, 9.006, 18.379], [6.156, 2.759, 20.061], [10.165, 0.61, 14.16], [1.059, 3.894, 15.692], [5.327, 8.255, 19.683], [4.396, 0.976, 16.643], [8.231, 1.066, 16.692], [6.4, 6.525, 16.346], [6.11, 9.056, 17.379], [1.455, 0.994, 14.525], [7.98, 0.464, 18.677], [10.282, 9.041, 14.388], [8.296, 0.808, 14.787], [9.437, 2.609, 20.171], [10.657, 7.76, 15.18], [10.079, 2.726, 13.798], [1.916, 3.917, 12.723], [7.626, 7.995, 16.515], [3.769, 8.343, 17.771], [2.333, 7.873, 19.855], [5.57, 9.679, 13.92], [8.656, 2.798, 17.391]]}, "run_times": ["melt and quench of 2 cells with the learned potential PET-MAD, 64 runs (172 atoms): 3,131 to 8,071 s each on 4 vCPUs (AMD EPYC).", "r²SCAN relaxation, 128 runs (172 atoms): 114 to 1,486 s each on 16 vCPUs (AMD EPYC, Intel Xeon).", "HSE06 single point, 4 runs (172 atoms): 612 to 1,026 s each on 16 vCPUs (AMD EPYC, Intel Xeon)."]}